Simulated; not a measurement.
{"formula": "YMnIrGe2", "space_group": "I-4m2", "property": "electric field gradients and quadrupole couplings", "method": {"name": "r²SCAN", "program": "dft", "known_error": "These runs use the DFT code's usual PAW data, as the ground state did."}, "notes": ["The gradients are for atoms at rest. Vzz is the tensor's principal value of largest size. A coupling is the size of eQVzz/h, for the isotope's tabulated quadrupole moment Q (Stone, IAEA, INDC(NDS)-0833, 2021).", "Spin–orbit coupling is left out, which can move the gradients at and beside Ir. In our tests it moved some heavy elements' by next to nothing, and Bi's in Bi₂Se₃ by over half.", "The remaining notes are on the crystal's structure and ground state.", "r²SCAN can give a metal moments that are too large, or that the real one lacks, and can choose the wrong order."], "caution": "Some of these results are doubtful; see the notes after them.", "structure": {"cell": {"a": 4.023, "c": 10.803}, "sites": [["Y", "2a", 0, 0, 0], ["Mn", "2c", 0, 0.5, 0.25], ["Ir", "2d", 0, 0.5, 0.75], ["Ge", "4e", 0, 0, 0.3855]], "relaxed_in": "r²SCAN", "starting_structure": "a calculated one from the Alexandria database"}, "values": {"sites": {"Y": {"Vzz_1e21_V_per_m2": -2.02, "asymmetry": 0.29}, "Mn": {"Vzz_1e21_V_per_m2": 0.93, "asymmetry": 0.98, "isotope": "55Mn", "quadrupole_coupling_size_MHz": 7.39, "highest_NQR_line_MHz": 1.96}, "Ir": {"Vzz_1e21_V_per_m2": 4.48, "asymmetry": 0.12, "Vzz_axis": "along c", "isotope": "191Ir", "quadrupole_coupling_size_MHz": 88.4, "highest_NQR_line_MHz": 44.3}, "Ge": {"Vzz_1e21_V_per_m2": 5.31, "asymmetry": 0.85, "isotope": "73Ge", "quadrupole_coupling_size_MHz": 25.2, "highest_NQR_line_MHz": 3.94}}}, "ground_state": {"method": "r²SCAN", "program": "dft", "energy_above_hull_meV_per_atom": 0, "magnetic_order": "antiferromagnetic"}, "notes_on_the_results": {"notes": ["By Löwdin's projections in the DFT code, Ir's d orbitals hold 8.15 electrons, and dxy + dx²−y² − (dxz + dyz)/2 − dz² is +0.07, with z along the axis of Vzz. These counts move charge from anions to cations, so they compare only between sites with like neighbours, and to about 0.03 electron. A positive imbalance makes Vzz more positive, but uneven p orbitals, which aren't counted, often outweigh it.", "The gradient at Ir is less sure than the known error says.", "At Y, Mn and Ge, a coarser mesh of k-points may change the gradient by up to a quarter, or by 0.04 × 10²¹ V/m² where it is small.", "The gradients are those of the magnetic state, whose order, uneven filling of the orbitals or slight distortion can give a site a gradient or an asymmetry that the structure's symmetry forbids. Where it makes a site's atoms differ, the largest is given. Vzz runs from +5.09 to +5.31 at Ge. An NQR line leaves out the hyperfine field of that order, which would split it.", "Where the asymmetry is near 1, Vzz's sign and axis say little.", "The remaining notes are on the crystal's structure and ground state.", "In its magnetic order, a distortion shifts atoms by up to 0.01 Å, which is averaged out in the structure that is given."]}, "run_times": {"this_property": ["r²SCAN single point with electric field gradients (10 atoms, 2,160 k-points, spin-polarised): 3.3 min on 16 vCPUs (Intel Xeon).", "r²SCAN single point with electric field gradients on a coarser k-mesh as a check (10 atoms, 1,152 k-points, spin-polarised): 2.5 min on 16 vCPUs (Intel Xeon).", "r²SCAN single point (10 atoms, 540 k-points, spin-polarised): 52 s on 16 vCPUs (AMD EPYC).", "Together these used 1.8 vCPU-hours."]}}